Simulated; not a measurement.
{"formula": "Rh2Si", "space_group": "Pnma", "property": "a structure, formation energy and energy above competing phases from up to four learned potentials", "method": {"name": "a look by learned potentials, starting from the crystal as relaxed in r²SCAN", "program": "UPET 0.3.1; MACE 0.3.16; ASE 3.30", "run_in": "the learned potential PET-MAD", "as_run": ["Learned potentials relaxed the crystal again, with its symmetry kept, so the structure and all values here come from their relaxations and not from DFT's. They give no moments and no gap. This is PET-MAD's structure."], "in_general": "Up to four learned potentials, and not DFT, relax the crystal, its elements and its likeliest competing phases: PET-MAD 1.6 and PET-OMATPES, which learned r²SCAN, and PET-OMat and MACE-MPA-0, which learned PBE. The first that suits it gives the values. None has dispersion or tells magnetic orders apart. For nine in ten dense, nonmagnetic crystals, volume was within 1% of r²SCAN's, and energy above competing phases within 25 meV per atom. ASE relaxes each structure, and our own scripts compare their energies. A gas is taken as a solid, with a fixed correction to r²SCAN's gas in the potentials that learned that functional."}, "notes": ["potential | learned from | space group | volume (Å³ per atom) | formation energy (eV per atom) | height above the lowest mixture (meV per atom)", "Fixed settings of the potentials' relaxations of a crystal and its competing phases, unless a run says otherwise: BFGS moves the atoms and the cell together, in steps of up to 0.15 Å, until the forces are under 0.003 eV/Å or ten energies in a row lie within 0.04 meV per atom. It stops after 300 steps, or fewer in a cell of over 20 atoms, and has then settled only if its energy moved by under 2 meV per atom in the last fifth of those steps."], "values": {"volume_in_a_learned_potential_at_its_own_relaxed_structure_in_Å³_per_atom": 13.15, "formation_energy_in_a_learned_potential_at_its_own_relaxed_structures_in_eV_per_atom": -0.751, "energy_above_competing_phases_in_a_learned_potential_at_its_own_relaxed_structures_in_meV_per_atom": -42}, "structure": {"cell": {"a": 5.455, "b": 3.922, "c": 7.364}, "sites": [["Rh", "4c", 0.0269, 0.25, 0.1962], ["Rh", "4c", 0.1588, 0.25, 0.5697], ["Si", "4c", 0.2233, 0.25, 0.8935]], "relaxed_in": "r²SCAN", "starting_structure": "a calculated one from the Materials Project"}, "notes_on_the_results": {"notes": ["Learned potentials relaxed the crystal again, with its symmetry kept, so the structure and all values here come from their relaxations and not from DFT's. They give no moments and no gap. This is PET-MAD's structure.", "Relaxed Rh₂Si: space group Pnma, 12 atoms in the primitive cell, 13.15 Å³ per atom, 9.84 g/cm³", "{\"group\": \"Pnma\", \"cell\": {\"a\": 5.543, \"b\": 3.904, \"c\": 7.292}, \"sites\": [[\"Rh\", \"4c\", 0.0278, 0.25, 0.1898], [\"Rh\", \"4c\", 0.153, 0.25, 0.5707], [\"Si\", \"4c\", 0.2284, 0.25, 0.8926]]}", "Neighbours: Rh1 has 5 Si (1 at 2.44, 2 at 2.49 and 2 at 2.80 Å) and 8 Rh at 2.77 to 2.91 Å. Rh2 has 4 Si (1 at 2.37, 1 at 2.38 and 2 at 2.43 Å) and 8 Rh at 2.77 to 2.86 Å. Si has 9 Rh (7 at 2.37 to 2.49 and 2 at 2.80 Å). The shortest Si–Si distance is 3.47 Å.", "PET-MAD | r²SCAN | Pnma | 13.15 | −0.751 | −42", "PET-OMATPES | r²SCAN | Pnma | 13.16 | −0.744 | −44", "PET-OMat | PBE | Pnma | 13.41 | −0.727 | −49", "MACE-MPA-0 | PBE | Pnma | 13.38 | −0.745 | −61", "Each potential's energies are on its own scale. It relaxed the elements too, and the listed phases that were likeliest to compete: 3 compounds of other formulas. In PET-MAD the energy above these competing phases is −42 meV per atom, which is the height above the mixture.", "In PET-MAD and PET-OMat, the lowest mixture is 83% Rh₃Si₂ (from the Materials Project, space group P-3m1) and 17% elemental Rh (space group Fm-3m), by atoms. In PET-OMATPES, it is 56% Rh₃Si₂ (from the Materials Project, space group P-3m1) and 44% Rh₃Si (structure by analogy, space group I4/mcm), by atoms. In MACE-MPA-0, it is 89% Rh₅Si₃ (from the Materials Project, space group Pbam) and 11% elemental Rh (space group Fm-3m), by atoms.", "Relaxing the crystal took 18 steps in PET-MAD, 15 steps in PET-OMATPES (from PET-MAD's result), 15 steps in PET-OMat and 15 steps in MACE-MPA-0."]}, "run_times": {"this_calculation": ["The learned potentials MACE-MPA-0, PET-MAD, PET-OMat and PET-OMATPES, relaxation in each, 8 runs: from 17 s (12 atoms) to 26 s (5 atoms) on 4 vCPUs, summing to 3.1 min."]}}